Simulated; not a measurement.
{"material": "P6₂22 NbGe₂(0001) on P4/nmm ZrSiS(001)", "family": "joints between two conductors", "design": {"substrate": "ZrSiS", "film": "NbGe2", "fit": 1}, "method": "One abrupt interface between two stoichiometric slabs in vacuum, at 0 K, with the film strained to the substrate. Indices are on the axes of each space group's standard setting. Each crystal was relaxed beforehand in r²SCAN+rVV10 in VASP. The learned potential PET-MAD ranked its faces and endings, and with D3 chose the arrangement, and but for magnetic metals and some other magnets set the film's thinning and inner displacements and each slab's far face, which DFT holds as they are. r²SCAN+rVV10 in our DFT code (PAW, 480 eV, dipole correction) relaxed up to 6 Å on each side of the interface, and the same atoms of each slab alone, for up to three pairs of endings. The values are those of the pair with the highest work of separation less the cost of its two cuts, which is the potential's less what the bare slabs gain in DFT.", "check_against_measurements": {"summary": "The works were compared with published values for 30 pairs. The 6 pairs of solid elements, whose values rest on estimated surface energies, were 0.27 J/m² off (root mean square), but the 24 of a metal on a carbide, nitride or boride, mostly measured as liquid drops and then raised by 28% (the median by which the solid metals' calculated surface energies exceed their liquids' measured surface tensions), were 1.3 J/m² too high on average, and their differences hardly beat predicting none (1.15 against 1.26 J/m²). The work functions of 41 faces, nearly all of elements, were 0.31 eV off, and 0.11 eV too low on average. Works between other compounds, and the distance, are unchecked. About a fifth of the library was added after this comparison: most of its magnets, ordered alloys and semimetals, every crystal of over 24 atoms, and those with Pr, Nd or a noble gas.", "properties": {"work of separation": {"bar": "missed, with an error in a change of 1.18 J/m², against a bar of 0.45 and 1.44 for predicting no change", "least_change_taken_as_resolved": "1.45 J/m²"}, "contact potential": {"bar": "missed, with an error in a change of 0.41 eV, against a bar of 0.30 and 0.82 for predicting no change", "least_change_taken_as_resolved": "0.45 eV"}}}, "warnings": ["Nothing tests how far the two crystals would react in time, or whether this interface could be grown. Other faces, endings or oxygen contents can give very different values."], "caution": "Some of these results are doubtful; see the notes after them.", "substrate": {"formula": "ZrSiS", "space_group": "P4/nmm", "lattice_lengths_A": [3.544, 3.544, 8.116], "face": "(001)", "cells_in_the_ending": 1, "outer_planes_before_relaxing": "S, Zr at 0.9 Å", "on_the_relaxed_bare_face": "each element's outermost atom lies at a depth of 0.0 Å for S, 1.0 Å for Zr and 3.1 Å for Si", "bare_work_function_eV": 4.81}, "film": {"formula": "NbGe2", "space_group": "P6_222", "lattice_lengths_A": [4.957, 4.957, 6.768], "face": "(0001)", "cells_in_the_ending": 1, "outer_planes_before_relaxing": "NbGe₂, NbGe₂ at 2.3 Å", "on_the_relaxed_bare_face": "each element's outermost atom lies at a depth of 0.0 Å for Ge and 0.3 Å for Nb", "note": "The lattice lengths are the unstrained crystal's, and the bare levels the strained film's.", "bare_work_function_eV": 4.33}, "fit": "3 cells of NbGe₂(0001) on 5 of ZrSiS(001), with [11-20] along [110], in 62.8 Å² and 114 atoms; the film is strained by +1.1% and −2.7% in the plane and +0.6% along its normal", "values": {"work_of_separation_J_per_m2": 1.03, "shortest_distance_across_A": 2.54, "contact_potential_eV": -0.48}, "standard_errors": {}, "definitions": {"work_of_separation_J_per_m2": "The energy to part the interface into two relaxed slabs, with the film still strained.", "shortest_distance_across_A": "The shortest distance between an atom of the substrate and one of the film.", "contact_potential_eV": "The film's work function less the substrate's, on the bare faces that join."}, "search": ["the learned potential PET-MAD, with D3's dispersion, relaxed 32 placings, and has a work of separation of 1.28 J/m² for this one", "ZrSiS ends, before relaxing and in one cell of its face, in S, Zr at 0.9 Å", "NbGe₂ ends, before relaxing and in one cell of its face, in NbGe₂, NbGe₂ at 2.3 Å", "NbGe₂ is chiral, and the search may have laid it in either hand"], "other_endings": [], "bonding": "shortest distance across 2.54 Å (Nb–S, the film's atom first); contacts within 1.17 times their covalent radii and 0.7 Å of both atoms' shortest: Nb–S 8.0 per nm² at 2.54–2.87 Å, Ge–S 3.2 per nm² at 2.56 Å, Ge–Zr 3.2 per nm² at 3.22–3.23 Å, Nb–Zr 3.2 per nm² at 3.39–3.40 Å", "structure": {"cell_A": [[3.544, 3.544, 0.0], [-10.631, 7.088, 0.0], [0.0, 0.0, 43.2]], "symbols": "S Zr Si Si Zr S S Zr Si Si Zr S S Zr Si Si Zr S S Zr Si Si Zr S S Zr Si Si Zr S S Zr Si Si Zr S S Zr Si Si Zr S S Zr Si Si Zr S S Zr Si Si Zr S S Zr Si Si Zr S Nb Ge Ge Nb Ge Ge Nb Ge Ge Nb Ge Ge Nb Ge Ge Nb Ge Ge Nb Ge Ge Nb Ge Ge Nb Ge Ge Nb Ge Ge Nb Ge Ge Nb Ge Ge Nb Ge Ge Nb Ge Ge Nb Ge Ge Nb Ge Ge Nb Ge Ge Nb Ge Ge", "substrate_atoms": 60, "positions_from_the_learned_potential_A": [[-5.31, 7.09, 7.58], [-7.09, 8.86, 8.54], [-7.09, 7.09, 10.7], [-5.32, 8.86, 10.7], [-5.32, 7.09, 12.86], [-7.09, 8.86, 13.74], [-5.32, 7.09, 15.72], [-7.09, 8.86, 16.61], [-7.12, 7.06, 18.75], [-5.34, 8.83, 18.75], [-5.39, 7.07, 20.9], [-7.21, 8.78, 21.88], [-1.77, 3.55, 7.58], [-3.54, 5.32, 8.54], [-3.55, 3.54, 10.7], [-1.77, 5.32, 10.7], [-1.77, 3.54, 12.86], [-3.54, 5.32, 13.74], [-1.77, 3.54, 15.72], [-3.54, 5.32, 16.61], [-3.52, 3.56, 18.79], [-1.76, 5.33, 18.79], [-1.73, 3.59, 20.98], [-3.62, 5.49, 21.83], [-5.31, 3.55, 7.58], [-7.09, 5.32, 8.54], [-3.55, 7.09, 10.7], [-5.32, 5.32, 10.7], [-1.77, 7.09, 12.86], [-7.09, 5.32, 13.74], [-1.77, 7.09, 15.72], [-7.09, 5.32, 16.61], [-3.55, 7.09, 18.77], [-5.32, 5.31, 18.76], [-5.31, 3.58, 20.93], [-7.17, 5.18, 21.87], [-8.86, 7.09, 7.58], [0.0, 1.77, 8.54], [3.54, 3.54, 10.7], [-8.86, 8.86, 10.7], [-8.86, 7.09, 12.86], [-0.0, 1.77, 13.74], [-8.86, 7.09, 15.72], [-0.0, 1.77, 16.61], [-7.09, 10.62, 18.76], [-8.86, 8.85, 18.77], [-8.87, 7.02, 20.9], [0.18, 1.7, 21.83], [1.77, 3.55, 7.58], [0.0, 5.32, 8.54], [-0.0, 3.54, 10.7], [-1.77, 1.77, 10.7], [1.77, 3.54, 12.86], [-0.0, 5.32, 13.74], [1.77, 3.54, 15.72], [-0.0, 5.32, 16.61], [0.02, 3.56, 18.79], [-1.75, 1.79, 18.79], [1.81, 3.55, 20.93], [0.1, 5.41, 21.87], [-0.65, 1.7, 35.37], [0.12, 4.47, 35.62], [-2.62, 3.66, 35.62], [-1.25, 4.07, 33.25], [1.47, 4.82, 33.27], [-3.96, 3.31, 33.27], [-3.02, 2.29, 30.98], [-0.23, 3.09, 31.0], [-2.26, 5.04, 31.0], [-0.65, 1.69, 28.74], [0.16, 4.44, 28.77], [-2.68, 3.68, 28.77], [-1.27, 4.05, 26.63], [1.49, 4.8, 26.51], [-4.02, 3.3, 26.51], [-3.04, 2.28, 24.33], [-0.37, 3.1, 24.29], [-2.21, 4.95, 24.29], [-6.56, 7.61, 35.37], [-9.33, 6.84, 35.62], [2.1, 2.48, 35.62], [-7.15, 9.97, 33.25], [-7.98, 7.18, 33.27], [0.76, 2.13, 33.27], [-8.93, 8.2, 30.98], [-6.14, 9.0, 31.0], [2.46, 3.86, 31.0], [-6.56, 7.62, 28.71], [-9.29, 6.8, 28.73], [2.09, 2.5, 28.73], [-7.14, 9.97, 26.48], [-7.95, 7.23, 26.43], [0.74, 2.11, 26.43], [-8.93, 8.29, 24.04], [-5.91, 9.17, 24.17], [2.44, 3.92, 24.24], [-1.84, 6.43, 35.37], [-4.6, 5.66, 35.62], [-3.8, 8.39, 35.62], [-5.97, 5.25, 33.25], [-3.26, 6.0, 33.27], [-5.14, 8.03, 33.27], [-4.2, 7.02, 30.98], [-4.96, 4.27, 31.0], [-6.99, 6.22, 31.0], [-1.87, 6.43, 28.74], [-4.59, 5.63, 28.73], [-3.83, 8.42, 28.73], [-5.99, 5.28, 26.48], [-3.25, 6.01, 26.43], [-5.13, 8.04, 26.44], [-4.11, 7.02, 24.04], [-4.96, 4.19, 24.25], [-6.78, 6.5, 24.17]], "relaxed_positions_A": [[-5.31, 7.09, 7.58], [-7.09, 8.86, 8.54], [-7.09, 7.09, 10.7], [-5.32, 8.86, 10.7], [-5.32, 7.09, 12.86], [-7.09, 8.86, 13.74], [-5.32, 7.09, 15.72], [-7.09, 8.86, 16.61], [-7.11, 7.08, 18.77], [-5.33, 8.84, 18.77], [-5.35, 7.08, 20.92], [-7.16, 8.79, 21.92], [-1.77, 3.55, 7.58], [-3.54, 5.32, 8.54], [-3.55, 3.54, 10.7], [-1.77, 5.32, 10.7], [-1.77, 3.54, 12.86], [-3.54, 5.32, 13.74], [-1.77, 3.54, 15.72], [-3.54, 5.32, 16.61], [-3.51, 3.56, 18.83], [-1.76, 5.33, 18.83], [-1.73, 3.59, 21.03], [-3.61, 5.5, 21.92], [-5.31, 3.55, 7.58], [-7.09, 5.32, 8.54], [-3.55, 7.09, 10.7], [-5.32, 5.32, 10.7], [-1.77, 7.09, 12.86], [-7.09, 5.32, 13.74], [-1.77, 7.09, 15.72], [-7.09, 5.32, 16.61], [-3.54, 7.09, 18.79], [-5.32, 5.31, 18.79], [-5.31, 3.61, 20.98], [-7.17, 5.23, 21.94], [-8.86, 7.09, 7.58], [0.0, 1.77, 8.54], [3.54, 3.54, 10.7], [-8.86, 8.86, 10.7], [-8.86, 7.09, 12.86], [0.0, 1.77, 13.74], [-8.86, 7.09, 15.72], [0.0, 1.77, 16.61], [-7.09, 10.63, 18.78], [-8.85, 8.87, 18.79], [-8.86, 7.05, 20.92], [0.19, 1.71, 21.91], [1.77, 3.55, 7.58], [0.0, 5.32, 8.54], [-0.0, 3.54, 10.7], [-1.77, 1.77, 10.7], [1.77, 3.54, 12.86], [0.0, 5.32, 13.74], [1.77, 3.54, 15.72], [0.0, 5.32, 16.61], [0.02, 3.56, 18.82], [-1.75, 1.8, 18.83], [1.84, 3.55, 20.97], [0.08, 5.37, 21.89], [-0.75, 1.63, 35.41], [0.03, 4.4, 35.65], [-2.71, 3.59, 35.65], [-1.34, 4.0, 33.28], [1.38, 4.75, 33.3], [-4.05, 3.24, 33.3], [-3.11, 2.22, 31.01], [-0.33, 3.02, 31.03], [-2.36, 4.97, 31.03], [-0.74, 1.63, 28.78], [0.07, 4.37, 28.81], [-2.77, 3.62, 28.81], [-1.35, 3.96, 26.67], [1.4, 4.73, 26.54], [-4.11, 3.22, 26.54], [-3.12, 2.21, 24.37], [-0.49, 3.03, 24.3], [-2.26, 4.86, 24.28], [-6.65, 7.54, 35.41], [-9.42, 6.77, 35.65], [2.01, 2.41, 35.65], [-7.25, 9.9, 33.28], [-8.08, 7.11, 33.3], [0.67, 2.06, 33.3], [-9.02, 8.13, 31.01], [-6.23, 8.93, 31.03], [2.37, 3.79, 31.03], [-6.65, 7.54, 28.75], [-9.39, 6.73, 28.74], [2.0, 2.44, 28.75], [-7.25, 9.89, 26.46], [-8.05, 7.15, 26.47], [0.64, 2.05, 26.45], [-8.95, 8.23, 24.1], [-6.03, 9.05, 24.19], [2.28, 3.81, 24.16], [-1.93, 6.36, 35.41], [-4.69, 5.59, 35.65], [-3.89, 8.32, 35.65], [-6.07, 5.18, 33.28], [-3.35, 5.93, 33.3], [-5.24, 7.96, 33.3], [-4.29, 6.95, 31.01], [-5.05, 4.2, 31.03], [-7.08, 6.15, 31.03], [-1.95, 6.35, 28.78], [-4.68, 5.55, 28.75], [-3.91, 8.35, 28.75], [-6.08, 5.17, 26.46], [-3.34, 5.89, 26.46], [-5.23, 7.95, 26.47], [-4.2, 6.99, 24.11], [-5.1, 4.02, 24.17], [-6.9, 6.42, 24.19]], "largest_force_eV_per_A": 0.067}, "notes_on_the_results": {"warnings": ["ZrSiS has few states at its Fermi level, which its faces, strain or doping can therefore move, and it's calculated without spin–orbit coupling."]}, "run_times": ["structure search with the learned potential PET-MAD and D3 (114 atoms): 111 s on 16 vCPUs (AMD EPYC).", "r²SCAN+rVV10 relaxation of a slab in our DFT code, 3 runs (54 to 114 atoms): 65 to 616 s each on 16 vCPUs (AMD EPYC).", "r²SCAN+rVV10 single point of a slab in our DFT code (114 atoms): 324 s on 60 vCPUs (Intel Xeon).", "r²SCAN+rVV10 single point of a slab in our DFT code, 2 runs (54 to 60 atoms): 88 to 103 s each on 16 vCPUs (AMD EPYC, Intel Xeon)."]}